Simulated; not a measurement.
{"formula": "Ca2Pd3AgAl4", "space_group": "P-4m2", "property": "Bader charges", "method": {"name": "r²SCAN, with Bader's analysis of the density", "program": "our DFT code", "known_error": "In our tests on over 100 crystals, our DFT code's and VASP's mean charges of an element differed by 0.01 e in the median, and by about 0.3 e at most, in perchlorates, where our DFT code's match a calculation with all the electrons."}, "notes": ["Sites are numbered by element in the order of the structure's list, and are given only where an element's atoms differ by 0.05 e or more.", "A Bader charge is not an oxidation state: in a salt it's usually smaller, and in an alloy it also counts how the atoms share the space.", "Our own script averages the atoms' charges, and gives any maximum of the density on a bond between two like atoms of a non-metal or metalloid to those atoms.", "Electrons between the atoms, as in an electride, count as an atom's unless the density has a maximum there."], "structure": {"cell": {"a": 4.39, "c": 10.031}, "sites": [["Ca", "2g", 0, 0.5, 0.2478], ["Pd", "1a", 0, 0, 0], ["Pd", "2g", 0, 0.5, 0.6264], ["Ag", "1b", 0.5, 0.5, 0], ["Al", "1c", 0.5, 0.5, 0.5], ["Al", "1d", 0, 0, 0.5], ["Al", "2g", 0, 0.5, 0.8715]], "relaxed_in": "r²SCAN", "starting_structure": "a calculated one from the Alexandria database"}, "values": {"mean_charges_e": {"Ca": 1.43, "Pd": -2.39, "Ag": -1.35, "Al": 1.42}, "charges_of_unlike_sites_e": {"Pd1": -1.75, "Pd2": -2.71, "Al1": 1.45, "Al2": 1.45, "Al3": 1.38}, "mean_basin_volumes_Å3": {"Ca": 14.2, "Pd": 32.1, "Ag": 26.0, "Al": 10.7}}, "ground_state": {"method": "r²SCAN", "program": "our DFT code", "energy_above_hull_meV_per_atom": 76, "magnetic_order": "none"}, "run_times": {"this_property": ["Our DFT code, r²SCAN single point with Bader charges (10 atoms, 486 k-points): 43 s on 4 vCPUs (AMD EPYC)."]}}